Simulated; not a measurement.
{"material": "HfO2 with Ba on 6.25% of the cation sites and compensating vacancies on 3.12% of the O sites, as a (001) film at 0% biaxial strain", "wanted": "its permittivity, stiffness and piezoelectric constants", "series": ["HfO2 with n Ba on cation sites and n anion vacancies, in a cell of 32 formula units, as a (001) film at 0% strain: the number n changes", "Fluorite oxides with 2 Ba on cation sites and 2 anion vacancies, in a cell of 32 formula units, as a (001) film at 0% strain: the host changes", "HfO2 with 2 X on cation sites and 2 anion vacancies, in a cell of 32 formula units, as a (001) film at 0% strain: the element X changes", "HfO2 with 2 Ba on cation sites and 2 anion vacancies, in a cell of 32 formula units, as a (001) film: the strain changes"], "method": "Plane-wave PAW DFT in our DFT code, at 0 K, in a neutral periodic cell of 32 formula units, Hf30Ba2O62, with a smooth cutoff centred at 570 eV (510 in HSE06). Structures were searched with the learned potential PET-MAD, and relaxed on the forces of r²SCAN+rVV10. The cations are in one fixed quasi-random arrangement. Vacancies and guest anions are on the lowest sites that a search of each stress-free phase found. The search for the tetragonal phase leans against forms in which Hf and Zr lose their eighth bond, so such a form can lie lower. The film is a bulk cell with no surfaces, whose plane is held at this strain from the same composition's stress-free polar phase (positive is tensile). It can stretch and shear out of that plane. The other phases are clamped to that plane, each in the lowest of the orientations that fit it best. One that wasn't found may last in an orientation that fits less well. Values in r²SCAN, PBEsol and LDA are each relaxed again in that functional, on its own lattice. Gaps are between the last filled and the first empty level on four k-points that include Γ, after a search for lower electronic states, and HSE06's are on the r²SCAN+rVV10 structures. Optical permittivities and Born charges are by perturbation theory, on k-points that our DFT code refines. The ions' harmonic response, the stiffness and the Berry phases are by finite differences on the k-point (¼, ¼, ¼).", "definitions": "Permittivities are relative and at fixed strain, stiffnesses are at fixed field, and piezoelectric constants are the proper ones. All are those of one domain, with no part from moving walls, hopping defects or a change of phase. Axes 1, 2 and 3 are x, y and z, which lie along or near each cell's a, b and c. In the polar phase a is the long axis, and c points along the polarisation as counted from the fluorite structure. The tetragonal phase has a cell like the fluorite's, and its fourfold axis is that of its largest shift, which is usually a. d33f is along the normal of the film, with the plane across it clamped. A mean is a third of the trace. Stiffnesses are the slopes of the stress in the strained state, and C13 is that of σ3. The effective polar frequency is that at which one vibration with all the Born charges' strength would give the ions' part of the permittivity. The shifts are means along axis 3, for a field or a strain along it, and linearity is tested only there. Coordinations are Hoppe's effective ones.", "known_errors": ["Mean errors of r²SCAN+rVV10 against measurements at room temperature, with marks that were set beforehand: monoclinic and polar fluorites' static permittivity, 17% on 4 values (mark 25%); bulk yttria-stabilised zirconia's static permittivity, 21% on 4 values (mark 20%) and 44% on 1 change with doping, which misses; doped tetragonal and cubic films' static permittivity, 41% on 6 values (mark 25%), which misses; yttria-stabilised zirconia's optical permittivity, 9% on 1 value (mark 10%).", "For HfO2 and its alloys alone, the sizes were off by these amounts: static permittivity −31 to +145% (8 values).", "For ZrO2 and its alloys alone, the sizes were off by these amounts: static permittivity −11 to +27% (6 values); optical permittivity +9% (1 value).", "Laboratories differ by up to about half on these permittivities. Stiffnesses, piezoelectric constants, strained films and uncompensated vacancies weren't checked against measurements.", "Against denser k-meshes, in one or two doped cells, the semilocal permittivities, stiffnesses and e33 moved by 0.2% at most, and the shears' e by under 2%, but the one k-point splits tetragonal HfO2's two equal principal values by up to 6%.", "In 16 polar cells VASP, along our DFT code's patterns of shifts, differed on average by 2.9% in the ions' part of ε33, 3.7% in e33 and 0.6% in C33.", "In 3 doped hafnias, the standard deviation between two or three quasi-random arrangements was 0 to 2% in the monoclinic phase's mean static permittivity, 1 to 5% in the polar one's, 18 to 39% in the tetragonal one's and 7 to 43% in e33.", "In 5 doped zirconias, the standard deviation between two or three quasi-random arrangements was 0 to 1% in the monoclinic phase's mean static permittivity, 1 to 10% in the polar one's, 2 to 7% in the tetragonal one's and 3 to 32% in e33."], "doubts": ["Some of these results are doubtful; see the notes after them."], "phases": {"polar orthorhombic (Pca2₁)": {"mean_static_permittivity": {"r²SCAN+rVV10": 21.6, "r²SCAN": 22.5, "PBEsol": 23.0, "LDA": 21.7}, "static_permittivity_normal_to_the_film": {"r²SCAN+rVV10": 23.2, "r²SCAN": 24.1, "PBEsol": 24.3, "LDA": 22.9}, "static_permittivity_11_22_33": {"r²SCAN+rVV10": [19.9, 21.7, 23.2], "r²SCAN": [20.8, 22.6, 24.1], "PBEsol": [21.3, 23.5, 24.3], "LDA": [20.0, 22.2, 22.9]}, "mean_optical_permittivity": {"r²SCAN+rVV10": 4.69, "r²SCAN": 4.65, "PBEsol": 5.08, "LDA": 5.11}, "e33_C_per_m2": {"r²SCAN+rVV10": -1.48, "r²SCAN": -1.36, "PBEsol": -1.43, "LDA": -1.61}, "e31_C_per_m2": {"r²SCAN+rVV10": -1.58, "r²SCAN": -1.88, "PBEsol": -1.56, "LDA": -1.26}, "e32_C_per_m2": {"r²SCAN+rVV10": -1.79, "r²SCAN": -1.83, "PBEsol": -1.76, "LDA": -1.72}, "e15_C_per_m2": {"r²SCAN+rVV10": -0.32, "r²SCAN": -0.44, "PBEsol": -0.33, "LDA": -0.2}, "e24_C_per_m2": {"r²SCAN+rVV10": 0.44, "r²SCAN": 0.41, "PBEsol": 0.46, "LDA": 0.5}, "d33f_pm_per_V": {"r²SCAN+rVV10": -4.28, "r²SCAN": -3.94, "PBEsol": -4.34, "LDA": -4.7}, "C11_C22_C33_GPa": {"r²SCAN+rVV10": [363, 339, 351], "r²SCAN": [338, 337, 352], "PBEsol": [344, 324, 336], "LDA": [380, 340, 347]}, "C23_C13_C12_GPa": {"r²SCAN+rVV10": [111, 105, 131], "r²SCAN": [110, 96, 119], "PBEsol": [108, 104, 126], "LDA": [114, 119, 144]}, "C44_C55_C66_GPa": {"r²SCAN+rVV10": [92, 84, 112], "r²SCAN": [90, 76, 105], "PBEsol": [85, 77, 104], "LDA": [91, 87, 114]}, "gap_eV": {"r²SCAN+rVV10": 4.37, "r²SCAN": 4.41, "PBEsol": 3.81, "LDA": 3.78, "HSE06": 5.44}, "lattice_constants_A": {"r²SCAN+rVV10": [5.278, 5.013, 5.103], "r²SCAN": [5.295, 5.03, 5.121], "PBEsol": [5.273, 5.016, 5.101], "LDA": [5.226, 4.973, 5.054]}, "what_explains_them_in_r²SCAN+rVV10": {"angles_deg": [90.2, 90.0, 90.0], "volume_per_cation_site_A3": 33.76, "density_g_per_cm3": 10.179, "by_element": {"Ba": {"coordination": 6.7, "bond_A": 2.6, "bader_charge_e": 1.53, "mean_born_charge_e": 2.86, "shift_against_O_pm_per_MV_per_cm": 0.49, "shift_against_O_pm_per_percent_of_strain": -1.71}, "Hf": {"coordination": 6.5, "bond_A": 2.125, "bader_charge_e": 2.72, "mean_born_charge_e": 5.16, "shift_against_O_pm_per_MV_per_cm": 0.8, "shift_against_O_pm_per_percent_of_strain": -1.07}, "O": {"coordination": 3.2, "bond_A": 2.126, "bader_charge_e": -1.36, "mean_born_charge_e": -2.59}}, "mean_stress_in_the_plane_GPa": 0.0, "anions'_mean_polar_shift_A": 0.294, "vacancies'_and_guest_anions'_sites": [{"what": "anion vacancy", "bonded_sites": ["Ba", "Hf", "Hf"], "nearest_dopant_A": 2.0, "nearest_vacancy_A": 6.9}, {"what": "anion vacancy", "bonded_sites": ["Ba", "Hf", "Hf"], "nearest_dopant_A": 2.0, "nearest_vacancy_A": 6.9}], "effective_polar_frequency_per_cm": 297, "ions'_part_of_the_permittivity_33": {"linear": 18.6, "between fields of ±1 MV/cm": 18.6}, "with_the_ions_clamped": {"e33_C_per_m2": 0.53, "C33_GPa": 420}, "ions'_part_of_e33_C_per_m2": {"linear": -2.01, "between strains of ±0.5%": -2.01}}}, "tetragonal (P4₂/nmc)": {"orientation": "It has its fourfold axis in the film's plane.", "mean_static_permittivity": {"r²SCAN+rVV10": 25.6, "r²SCAN": 26.5, "PBEsol": 27.1, "LDA": 25.8}, "static_permittivity_normal_to_the_film": {"r²SCAN+rVV10": 28.9, "r²SCAN": 30.4, "PBEsol": 30.6, "LDA": 28.8}, "static_permittivity's_principal_values": {"r²SCAN+rVV10": [21.6, 26.2, 29.0], "r²SCAN": [21.7, 27.3, 30.4], "PBEsol": [23.1, 27.5, 30.6], "LDA": [22.5, 26.1, 28.8]}, "mean_optical_permittivity": {"r²SCAN+rVV10": 4.66, "r²SCAN": 4.63, "PBEsol": 5.05, "LDA": 5.08}, "gap_eV": {"r²SCAN+rVV10": 4.69, "r²SCAN": 4.73, "PBEsol": 4.15, "LDA": 4.11, "HSE06": 5.85}, "lattice_constants_A": {"r²SCAN+rVV10": [5.278, 5.013, 5.108], "r²SCAN": [5.295, 5.03, 5.12], "PBEsol": [5.273, 5.016, 5.104], "LDA": [5.226, 4.973, 5.06]}, "share_of_Hf_and_Zr_with_eight_bonds_of_those_that_vacancies_allow": {"r²SCAN+rVV10": 0.31, "r²SCAN": 0.31, "PBEsol": 0.31, "LDA": 0.36}, "what_explains_them_in_r²SCAN+rVV10": {"angles_deg": [90.0, 89.5, 90.0], "volume_per_cation_site_A3": 33.79, "density_g_per_cm3": 10.169, "by_element": {"Ba": {"coordination": 7.5, "bond_A": 2.613, "bader_charge_e": 1.54, "mean_born_charge_e": 2.84, "shift_against_O_pm_per_MV_per_cm": 0.99}, "Hf": {"coordination": 6.5, "bond_A": 2.128, "bader_charge_e": 2.72, "mean_born_charge_e": 5.18, "shift_against_O_pm_per_MV_per_cm": 0.98}, "O": {"coordination": 3.3, "bond_A": 2.133, "bader_charge_e": -1.37, "mean_born_charge_e": -2.6}}, "mean_stress_in_the_plane_GPa": -1.4, "anions'_mean_tetragonal_shift_along_a_b_c_A": [0.26, 0.02, 0.05], "vacancies'_and_guest_anions'_sites": [{"what": "anion vacancy", "bonded_sites": ["Ba", "Hf", "Hf", "Hf"], "nearest_dopant_A": 2.1, "nearest_vacancy_A": 5.7}, {"what": "anion vacancy", "bonded_sites": ["Ba", "Hf", "Hf", "Hf"], "nearest_dopant_A": 2.1, "nearest_vacancy_A": 5.7}], "effective_polar_frequency_per_cm": 266, "ions'_part_of_the_permittivity_33": {"linear": 24.2, "between fields of ±1 MV/cm": 24.2}}}, "monoclinic (P2₁/c)": {"orientation": "It has its long axis (when stress-free) along the film's normal and its twofold axis in the film's plane.", "mean_static_permittivity": {"r²SCAN+rVV10": 18.5, "r²SCAN": 19.0, "PBEsol": 19.4, "LDA": 18.5}, "static_permittivity_normal_to_the_film": {"r²SCAN+rVV10": 15.7, "r²SCAN": 16.2, "PBEsol": 16.5, "LDA": 15.6}, "static_permittivity's_principal_values": {"r²SCAN+rVV10": [15.3, 19.9, 20.3], "r²SCAN": [15.8, 20.5, 20.7], "PBEsol": [16.2, 20.7, 21.3], "LDA": [15.4, 19.5, 20.4]}, "mean_optical_permittivity": {"r²SCAN+rVV10": 4.54, "r²SCAN": 4.51, "PBEsol": 4.91, "LDA": 4.95}, "gap_eV": {"r²SCAN+rVV10": 3.92, "r²SCAN": 3.96, "PBEsol": 3.42, "LDA": 3.38, "HSE06": 4.99}, "lattice_constants_A": {"r²SCAN+rVV10": [5.278, 5.013, 5.342], "r²SCAN": [5.295, 5.03, 5.36], "PBEsol": [5.273, 5.016, 5.341], "LDA": [5.226, 4.973, 5.292]}, "what_explains_them_in_r²SCAN+rVV10": {"angles_deg": [97.1, 89.8, 90.0], "volume_per_cation_site_A3": 35.07, "density_g_per_cm3": 9.798, "by_element": {"Ba": {"coordination": 6.0, "bond_A": 2.568, "bader_charge_e": 1.53, "mean_born_charge_e": 2.86, "shift_against_O_pm_per_MV_per_cm": 0.61}, "Hf": {"coordination": 6.4, "bond_A": 2.118, "bader_charge_e": 2.71, "mean_born_charge_e": 5.09, "shift_against_O_pm_per_MV_per_cm": 0.46}, "O": {"coordination": 3.2, "bond_A": 2.123, "bader_charge_e": -1.36, "mean_born_charge_e": -2.56}}, "mean_stress_in_the_plane_GPa": 0.7, "vacancies'_and_guest_anions'_sites": [{"what": "anion vacancy", "bonded_sites": ["Ba", "Hf", "Hf"], "nearest_dopant_A": 2.0, "nearest_vacancy_A": 6.0}, {"what": "anion vacancy", "bonded_sites": ["Ba", "Hf", "Hf"], "nearest_dopant_A": 2.0, "nearest_vacancy_A": 6.0}], "effective_polar_frequency_per_cm": 321, "ions'_part_of_the_permittivity_33": {"linear": 11.3, "between fields of ±1 MV/cm": 11.3}}}}, "r²SCAN+rVV10_structure_of_the_polar_phase": {"cell_A": [[10.556, 0.0, 0.0], [0.0, 10.027, 0.0], [-0.004, -0.031, 10.206]], "fractional_positions": {"Ba": "0.0081 0.0356 0.0090; 0.7425 0.5318 0.7608", "Hf": "0.9804 0.9870 0.5037; 0.0198 0.7555 0.7533; 0.0199 0.7529 0.2483; 0.9878 0.4787 0.9977; 0.9800 0.4913 0.5005; 0.0108 0.2596 0.7397; 0.0109 0.2665 0.2710; 0.7682 0.9800 0.7435; 0.7654 0.9926 0.2545; 0.7451 0.7667 0.0207; 0.7333 0.7604 0.4903; 0.7680 0.4886 0.2496; 0.7298 0.2526 0.9991; 0.7301 0.2567 0.5028; 0.4854 0.9836 0.9961; 0.4798 0.9896 0.4964; 0.4979 0.7646 0.7386; 0.5154 0.7552 0.2468; 0.4902 0.4886 0.0036; 0.4845 0.4842 0.5007; 0.5168 0.2510 0.7471; 0.5172 0.2551 0.2499; 0.2586 0.9874 0.7522; 0.2659 0.9857 0.2522; 0.2360 0.7515 0.9988; 0.2289 0.7551 0.4986; 0.2663 0.4869 0.7436; 0.2684 0.4880 0.2477; 0.2543 0.2632 0.9872; 0.2341 0.2540 0.4963", "O": "0.8544 0.8329 0.8669; 0.8796 0.8402 0.6228; 0.8694 0.8541 0.3765; 0.8788 0.8433 0.1360; 0.9612 0.5836 0.8271; 0.8182 0.5899 0.5293; 0.9399 0.5784 0.3053; 0.8146 0.5792 0.0540; 0.8857 0.3191 0.8888; 0.8817 0.3516 0.6211; 0.8654 0.3512 0.3788; 0.8862 0.3469 0.1325; 0.9353 0.0757 0.7650; 0.8056 0.0758 0.5498; 0.9370 0.0862 0.3081; 0.7930 0.0886 0.0804; 0.6137 0.8605 0.8760; 0.6261 0.8890 0.6259; 0.6126 0.8913 0.3747; 0.6305 0.8966 0.1284; 0.5733 0.6522 0.5764; 0.6857 0.6632 0.3065; 0.5737 0.6561 0.0678; 0.6054 0.3703 0.8854; 0.6193 0.3809 0.6194; 0.6190 0.3956 0.3738; 0.6356 0.3898 0.1276; 0.6785 0.1401 0.8239; 0.5650 0.1494 0.5714; 0.6786 0.1592 0.3225; 0.5512 0.1554 0.0716; 0.3655 0.8539 0.8723; 0.3743 0.8564 0.6210; 0.3656 0.8485 0.3731; 0.3887 0.8539 0.1207; 0.4630 0.5882 0.8209; 0.3240 0.5915 0.5718; 0.4339 0.5841 0.3159; 0.3201 0.5822 0.0689; 0.3712 0.3602 0.8679; 0.3798 0.3488 0.6219; 0.3667 0.3522 0.3719; 0.3862 0.3522 0.1226; 0.4248 0.0887 0.8239; 0.3121 0.0876 0.5710; 0.4301 0.0879 0.3213; 0.2948 0.0833 0.0668; 0.1254 0.8795 0.8715; 0.1288 0.8948 0.6239; 0.1154 0.8914 0.3779; 0.1471 0.8708 0.1362; 0.2005 0.6567 0.8150; 0.0697 0.6549 0.5728; 0.1860 0.6526 0.3252; 0.0767 0.6402 0.0761; 0.1285 0.3924 0.8752; 0.1348 0.3906 0.6250; 0.1199 0.3982 0.3763; 0.1309 0.3508 0.1209; 0.1731 0.1527 0.8283; 0.0630 0.1648 0.5498; 0.1805 0.1562 0.3128"}}, "notes_on_the_results": {"doubts": ["In every method the tetragonal cell has distorted with the cell's own period, and only 31 to 36% of the Hf and Zr that could have eight bonds keep them. That can halve its permittivity."]}, "run_times": ["one phase's search with PET-MAD, and its r²SCAN+rVV10 relaxations in our DFT code, 3 runs (94 atoms): 995 to 1,939 s each on 4 vCPUs (AMD EPYC).", "one phase's search with PET-MAD, and its r²SCAN+rVV10 relaxations in our DFT code, 3 runs (94 atoms): 2,187 to 3,590 s each on 8 vCPUs (AMD EPYC).", "one phase's r²SCAN+rVV10 relaxations in our DFT code as a clamped film, with starts and steps from PET-MAD, 3 runs (94 atoms): 248 to 425 s each on 8 vCPUs (AMD EPYC, Intel Xeon).", "r²SCAN+rVV10 relaxations and responses to fields and strains, for 3 phases, in our DFT code (94 atoms): 3,802 s on 16 vCPUs (AMD EPYC).", "the phases relaxed again in r²SCAN, in our DFT code, with steps from PET-MAD (94 atoms): 671 s on 8 vCPUs (Intel Xeon).", "r²SCAN relaxations and responses to fields and strains, for 3 phases, in our DFT code (94 atoms): 2,588 s on 16 vCPUs (AMD EPYC).", "the phases relaxed again in PBEsol, in our DFT code, with steps from PET-MAD (94 atoms): 190 s on 8 vCPUs (AMD EPYC).", "PBEsol relaxations and responses to fields and strains, for 3 phases, in our DFT code (94 atoms): 1,625 s on 16 vCPUs (AMD EPYC).", "the phases relaxed again in LDA, in our DFT code, with steps from PET-MAD (94 atoms): 242 s on 8 vCPUs (Intel Xeon).", "LDA relaxations and responses to fields and strains, for 3 phases, in our DFT code (94 atoms): 1,407 s on 16 vCPUs (AMD EPYC).", "HSE06 single points in our DFT code, with a search for lower electronic states (94 atoms): 32 s on one H100."]}